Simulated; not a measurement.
{"formula": "BaCu2CdF8", "space_group": "I422", "property": "altermagnetism and spin splitting", "method": {"name": "r²SCAN+U (U = 3 eV on Cu)", "program": "dft", "known_error": "Its classing of a given order agreed with a second analysis for all 137 antiferromagnets in our tests, so it is as sure as the calculated order and structure."}, "notes": ["The remaining notes are on the crystal's structure and ground state.", "In our tests on five chlorides and bromides, the gap in r²SCAN with a U was up to 1.5 eV too narrow. We have tested no fluoride, whose gap may be several eV too narrow.", "r²SCAN+U can choose the wrong magnetic order, or give one to a crystal that really has none."], "structure": {"cell": {"a": 5.693, "c": 10.449}, "sites": [["Ba", "2a", 0, 0, 0], ["Cu", "4d", 0, 0.5, 0.25], ["Cd", "2b", 0, 0, 0.5], ["F", "16k", 0.1479, 0.3096, 0.3749]], "relaxed_in": "r²SCAN+U (U = 3 eV on Cu)", "starting_structure": "a calculated one, made by putting other elements into a structure from the Materials Project or the Crystallography Open Database and relaxing it with the learned potential PET-OMat"}, "values": {"is_altermagnet": false, "largest_spin_moment_within_a_sphere_μB": 0.78, "best_other_order_less_best_altermagnet_meV_per_magnetic_atom": -1.0}, "ground_state": {"method": "r²SCAN+U", "program": "dft", "energy_above_hull_meV_per_atom": 35, "magnetic_order": "antiferromagnetic"}, "notes_on_the_results": {"notes": ["In the calculated order, spins are parallel out to 4.03 Å, and opposed in all of the Cu–Cu pairs at 5.22 Å and in none at 5.69 Å. The real crystal's pattern can be another.", "It isn't an altermagnet, since a translation takes one spin's atoms to the other's, which makes the two spins' bands the same at every k-point. Of the orders that were searched, the best altermagnet lies 1 meV per Cu higher. That compares the best order of each sort on the structure and k-points of the search's rougher runs, and so leaves out what each gains by relaxing."]}}